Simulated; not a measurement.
{"formula": "Pd8Si2Se", "space_group": "C2/m", "property": "optical response and colour of a metal", "method": {"name": "r²SCAN", "program": "dft", "known_error": "In our tests on 21 metals, its reflectance near 633 nm missed the measured one by 4 percentage points in the median, but by 19 to 28 in copper, TiN and AuAl₂, and in an earlier test by 38 in VN."}, "notes": ["The spectrum is that of independent particles, without local fields or spin–orbit coupling. The free electrons' damping isn't calculated, but taken as 0.1 eV. The transitions between bands are smeared by 0.1 eV, and their lifetimes, which would smooth peaks and dips, are left out.", "A reflectance is a flat surface's at normal incidence, and the colour is that of its mirror reflection in daylight. They and ε are means over polarisations. The film is free-standing and has that mean ε, and the sunlight is AM1.5G. The sphere is far smaller than the wavelength, and a value for a range is a mean over photon energy.", "The lowest plasmon is taken as the first energy at which ε₁ rises through zero with an ε₂ under 2, or under 5 if that zero is sharp. The strongest peak of energy loss can lie far higher. Over 8 eV ε₁ often grazes zero, so the plasmon can be many eV wide, and another zero could have counted. Its energy hasn't been tested against measurement."], "values": {"unscreened_plasma_energy_of_free_electrons_eV": 4.19, "least_unscreened_plasma_energy_over_polarisations_eV": 3.28, "polarisation_of_plasmon_and_onset": "in the direction in which the crystal conducts best", "lowest_plasmon_eV": 17.04, "interband_onset_eV": null, "reflectance_percent": {"450 nm": 51, "550 nm": 54, "633 nm": 57, "650 nm": 57}, "permittivity_at_633_nm": {"ε1": -3.5, "ε2": 19}, "interband_ε2": {"0.5 eV": 89, "0.75 eV": 44, "1 eV": 27, "1.25 eV": 23, "1.5 eV": 24, "2 eV": 18, "3 eV": 11, "5 eV": 5.6}, "plasmonic_quality_−ε1/ε2_at_633_nm": 0.18, "colour_CIELAB": {"L*": 79, "a*": 1, "b*": 4, "C*": 4}, "sunlight_absorbed_by_an_opaque_piece_percent": 40, "daylight_through_a_10_nm_film_percent": 26, "width_of_hyperbolic_range_eV": 0.0, "absorption_of_a_small_sphere_in_water_um2_per_um3": {"400 to 700 nm": 18, "700 to 1350 nm": 5.8}, "mean_interband_ε2_from_800_to_2500_nm": 36}, "structure": {"cell": {"a": 14.865, "b": 3.9, "c": 6.012, "beta": 108.51}, "sites": [["Pd", "4i", 0.0938, 0, 0.4701], ["Pd", "4i", 0.1751, 0, 0.964], ["Pd", "4i", 0.2948, 0, 0.6798], ["Pd", "4i", 0.4639, 0, 0.2403], ["Si", "4i", 0.3151, 0, 0.3051], ["Se", "2a", 0, 0, 0]], "relaxed_in": "r²SCAN", "starting_structure": "a calculated one from the Alexandria database"}, "ground_state": {"method": "r²SCAN", "program": "dft", "energy_above_hull_meV_per_atom": 25, "magnetic_order": "none"}, "notes_on_the_results": {"notes": ["The free electrons' plasma energy is 4.19 eV (4.6 along b, 4.6 at 5° from c and 3.3 nearly perpendicular to the bc plane). The plasmon is given for light polarised in the direction in which the crystal conducts best. That polarisation's ε₁ first rises through zero at 5.92 eV, but with an ε₂ of 4.8 that is too damped to count as a plasmon. With such a loss a zero counts only if its width is under a fifth of its energy, and this one's width is more than that energy. The lowest zero that is sharp, or has little loss, is the plasmon at 17.04 eV.", "For light polarised in the direction in which the crystal conducts best, the ε₂ of the transitions between bands is already over 1 at 0.3 eV, the lowest energy that is looked at, so no onset is given. A clear window, in which it stays under 1 just above the plasmon, is looked for only where the plasmon lies under 5 eV.", "At 633 nm, depending on the polarisation, the reflectance runs from 53 to 59%, a contrast of 6 points.", "The absorption of a small sphere of it in water has no strong, clear peak between 0.5 and 5 eV, but rises to 74 μm² per μm³ by 5 eV. The sphere's plasmon needs ε₁ near −3.5 and a small ε₂.", "From 5.46 eV to 5.92 eV, ε₁ is negative for one polarisation and positive for another, and that is the widest of several such stretches. But to count as hyperbolic it has to be larger in size than ε₂ in both, and no such range is 0.05 eV wide. Within that stretch it comes nearest at 5.61 eV, where ε is −0.25 + 5.5i along b and 0.21 + 4.3i at 34° from a."]}, "run_times": {"this_property": ["r²SCAN single point with independent-particle optics (11 atoms, 405 k-points, 176 bands, k·p interpolation between the k-points): 83 s on 16 vCPUs (Intel Xeon)."]}}